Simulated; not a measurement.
{"formula": "PdH", "space_group": "Fm-3m", "property": "relaxed structure and ground state", "method": {"name": "RPBE", "program": "dft", "in_general": "The crystal is relaxed with density functional theory in a plane-wave PAW code, using RPBE, a GGA functional, with spin. DFT starts from a learned potential's guess (PET-MAD or PET-OMat) where that lies near the starting structure, and from the starting structure too where the guess goes far. A few collinear magnetic orders are tried wherever a moment survives, and the relaxation keeps the starting symmetry unless such an order lowers it. All this is at 0 K, for perfectly ordered crystals, without zero-point energy, spin–orbit coupling, a Hubbard U or long-range dispersion forces."}, "values": {"volume_Å3_per_atom": 9.02, "density_g_per_cm3": 9.89, "formation_energy_eV_per_atom": 0.017, "band_gap_eV": 0.0, "magnetic_order": "none"}, "structure": {"cell": {"a": 4.164}, "sites": [["Pd", "4a", 0, 0, 0], ["H", "4b", 0.5, 0.5, 0.5]], "relaxed_in": "RPBE", "starting_structure": "a measured one from the Crystallography Open Database", "before_relaxation": {"space_group": "Fm-3m", "cell": {"a": 4.085}, "sites": [["Pd", "4a", 0, 0, 0], ["H", "4b", 0.5, 0.5, 0.5]]}}, "measured": ["Measured at an unlisted temperature: a = 4.085 Å (Schirber and Morosin, Physical Review B 12, 117, 1975; COD 1539199). The relaxed volume is 5.9% larger."], "notes_on_the_results": {"notes": ["Relaxed PdH: space group Fm-3m, 2 atoms in the primitive cell, 9.02 Å³ per atom, 9.89 g/cm³", "Neighbours: Pd has 6 H at 2.08 Å and 12 Pd at 2.94 Å [PdH₆ octahedron]. H has 6 Pd at 2.08 Å.", "Formation energy: 0.017 eV per atom, from fcc Pd (space group Fm-3m, ferromagnetic in RPBE, unlike the real metal) and H₂ molecules.", "Magnetism: no moments. No lower state came from starting with parallel spins.", "Band gap (RPBE): none, so it is a metal. The density of states at the Fermi level, averaged over about 0.1 eV, is 0.25 per eV per atom."]}, "run_times": {"this_calculation": ["RPBE single point, 4 runs (2 atoms): from 3 s (14×14×14 k-mesh, spin-polarised, light settings) to 9 s (8×8×8 k-mesh, spin-polarised) on 4 vCPUs, summing to 22 s.", "RPBE relaxation, 2 runs (2 atoms, 5 steps): 4 s (17×17×17 k-mesh) and 11 s (11,664 k-points) on 4 vCPUs.", "RPBE single point with band energies (2 atoms, 13×13×13 k-mesh, bands at 332 k-points): 3 s on 4 vCPUs (AMD EPYC).", "Together these used 2.7 vCPU-minutes."]}}